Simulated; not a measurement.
{"formula": "RuAsS", "space_group": "P2_1/c", "property": "quasiparticle band gap", "method": {"name": "G₀W₀ from r²SCAN with the DFT code's correction for the incomplete basis, without phonons or spin–orbit coupling, but for the values that name the coupling", "program": "The DFT code, with the basis correction from", "known_error": "In our tests on 13 compounds of Ru, Pd, Os, Ir or Pt, G₀W₀ from r²SCAN with the basis correction and the self-energy's diagonal alone missed 8 measured band gaps by 0.1 eV on average (by 13% in the median) and by 0.3 at worst, and was too wide in 5 and too narrow in 3. It lay from 0.12 eV below to 0.54 eV above the 5 measured optical gaps, which excitons can lower, and differed from them by 10% in the median. Spin–orbit coupling was included in those tests."}, "notes": ["For the gap with spin–orbit coupling, each band edge is moved as the coupling moves it in r²SCAN.", "Coordinates of k are in the reciprocal axes of the conventional cell."], "structure": {"cell": {"a": 5.924, "b": 5.91, "c": 5.97, "beta": 111.15}, "sites": [["Ru", "4e", 0.216, 0.0052, 0.2036], ["As", "4e", 0.35, 0.6259, 0.1283], ["S", "4e", 0.1573, 0.126, 0.815]], "relaxed_in": "r²SCAN", "starting_structure": "a calculated one from the Materials Project"}, "values": {"band_gap_eV": 1.24, "gap_type": "indirect", "valence_top_at": "near k = (0.44, 0, −0.19)", "conduction_bottom_at": "Γ", "least_direct_gap_eV": 1.5, "least_direct_gap_at": "near k = (0.06, 0.33, 0.1)", "numerical_error_eV": 0.26, "quasiparticle_weight_at_valence_top": 0.75, "quasiparticle_weight_at_conduction_bottom": 0.74, "gap_between_the_same_states_in_r²SCAN_eV": 1.02, "gap_between_the_same_states_with_bare_exchange_eV": 6.1, "band_gap_with_spin_orbit_eV": 1.24, "valence_top_with_spin_orbit_at": "zone-boundary point k = (0, 0.5, 0.5)", "least_direct_gap_with_spin_orbit_eV": 1.49}, "measured": ["Measured: optical gap 1.2 eV (arsenopyrite type, 298 K, approximate, diffuse reflectance)."], "ground_state": {"method": "r²SCAN", "program": "dft", "energy_above_hull_meV_per_atom": 0, "band_gap_eV": 1.02, "magnetic_order": "none"}, "notes_on_the_results": {"notes": ["On 72 k-points, with the screening and the empty bands cut off at 100 eV, G₀W₀'s gap is an unconverged 1.38 eV between the final edge states. Extrapolating the mesh, from 36 and 72 points, changes that by 0.00 eV. The DFT code's own correction for the incomplete basis, taken from two further runs on that finer mesh, one without it and one with it and with the program's own choice of bands and screening cutoff, changes it by −0.13 eV. An edge lies between the mesh's points, where the correction is interpolated. The numerical error is about ±0.26 eV, mostly from the basis. The basis's share of that error isn't measured for this crystal, but is taken as 40% of the correction, and at least 0.25 eV.", "The compact d levels of Ru converge very slowly with the basis in GW, so where they form a band edge, the gap rests on the DFT code's correction for that basis, and may be off by a few tenths of an eV. Its accuracy isn't established for Ru, where the error may be larger.", "Spin–orbit coupling changes r²SCAN's gap by under 0.02 eV.", "As is usual, this G₀W₀ takes only the self-energy's diagonal, and linearises the quasiparticle equation. The weights Z are from the runs without the basis correction.", "The DFT code gives the quasiparticle levels and their correction for the basis, and our own scripts extrapolate them in k-points and interpolate them onto a denser mesh of k-points."]}, "run_times": {"this_property": ["G₀W₀@r²SCAN quasiparticle energies with their ground state (12 atoms, 36 k-points, 517 bands, 100 eV screening cutoff): 26 s on 16 vCPUs (Intel Xeon).", "G₀W₀@r²SCAN quasiparticle energies with their ground state (12 atoms, 72 k-points, 517 bands, 100 eV screening cutoff): 27 s on 60 vCPUs (Intel Xeon).", "r²SCAN single point with band energies, 2 runs (12 atoms, 48 k-points): 7 s (bands at 3 k-points) and 13 s (bands at 32 k-points) on 4 vCPUs (Intel Xeon).", "G₀W₀@r²SCAN quasiparticle energies without the basis correction, with their ground state (12 atoms, 72 k-points, 517 bands, 100 eV screening cutoff): 2.4 min on 4 vCPUs (Intel Xeon).", "G₀W₀@r²SCAN quasiparticle energies with the basis correction, with their ground state (12 atoms, 72 k-points, 349 bands, 100 eV screening cutoff): 3.2 min on 4 vCPUs (Intel Xeon).", "r²SCAN+SOC single point with band energies (12 atoms, 48 k-points, with a search for the band edges over many further k-points): 17 s on 16 vCPUs (Intel Xeon).", "Together these used 62 vCPU-minutes."]}}